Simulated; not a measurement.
{"formula": "Ni2Pt3", "space_group": "P-1", "property": "orbital make-up of the electronic states", "method": {"name": "r²SCAN, with Löwdin's projections of the states", "program": "our DFT code", "known_error": "In our tests on 61 crystals, our DFT code and VASP agreed within 0.05 eV on a centre and 1 point on a share nine times in ten, but another choice of orbitals often changes a share by 10 to 60% of itself, and typically moves a centre by 0.1 eV, or by 0.3 for an early metal's d and 0.7 for a metal's p."}, "notes": ["Our DFT code projects the states on free atoms' orbitals, made orthogonal by Löwdin's method, and our own script averages over energy, so counts and shares are approximate.", "A shell's centre is the mean energy of the middle 80% of its filled states, over all its element's atoms, and its marks are the means around their 10% and 90% points. Its count includes its share of the bonds, so a formally empty shell has one too.", "Energies are from the Fermi level, and states are counted down to −12 eV. A shell may have gaps between its marks, so its centre is a mean and needn't be a level. Weight in a distant band can pull a mark far out, and the centre too.", "Densities of states are of both spins, and are converged to about 5%, except beside narrow peaks and in dips. Those at the Fermi level are averaged over about 0.1 eV, so beside a steep edge they take in its tail.", "The rest of the states lies in shells that aren't named, such as most elements' outer s, or in no orbital, as between the atoms. Most metals' empty p shells aren't projected on, so their neighbours' counts and shares take in part of that weight.", "These states are calculated without spin–orbit coupling, which would split Pt 5d.", "The remaining notes are on the crystal's structure and ground state.", "r²SCAN can give a metal moments that are too large, or that the real one lacks, and can choose the wrong order."], "values": {"filled_shells": {"Ni 3d": {"electrons_per_atom": 8.7, "centre_eV": -2.22, "lower_mark_eV": -4.4, "upper_mark_eV": -0.7}, "Pt 5d": {"electrons_per_atom": 9.0, "centre_eV": -3.64, "lower_mark_eV": -6.2, "upper_mark_eV": -0.9}}, "states_at_the_fermi_level_per_eV_per_atom": 0.83, "mean_states_per_eV_per_atom_in_ranges_from_the_fermi_level": {"−1.5 to 0 eV": 1.43, "−0.3 to 0 eV": 0.91, "0 to 0.3 eV": 0.91, "0 to 1.5 eV": 0.63}, "shares_at_the_fermi_level_percent": {"Ni 3d": 46, "Pt 5d": 45, "the rest": 9}, "states_at_the_fermi_level_per_eV_per_atom_of_its_element": {"Ni 3d": 0.95, "Pt 5d": 0.63}}, "structure": {"cell": {"a": 4.651, "b": 4.658, "c": 7.056, "alpha": 71.27, "beta": 71.46, "gamma": 81.29}, "sites": [["Ni", "2i", 0.2445, 0.2522, 0.2535], ["Ni", "2i", 0.2464, 0.6447, 0.4488], ["Pt", "2i", 0.2426, 0.054, 0.6356], ["Pt", "2i", 0.2504, 0.8473, 0.0574], ["Pt", "2i", 0.2602, 0.4597, 0.8361]], "relaxed_in": "r²SCAN", "starting_structure": "a calculated one from the Alexandria database"}, "ground_state": {"method": "r²SCAN", "program": "our DFT code", "energy_above_hull_meV_per_atom": 40, "magnetic_order": "ferromagnetic"}, "notes_on_the_results": {"notes": ["Within 1.5 eV of the Fermi level the density of states, per eV and atom and averaged over about 0.1 eV, is highest (1.99) at the lower end of that range. Within 1.5 eV of the Fermi level it is lowest (0.29) at the upper end of that range."]}, "run_times": {"this_property": ["Our DFT code, r²SCAN single point with density of states (10 atoms, 384 k-points, 2,475-point k-mesh for the density of states, spin-polarised): 3.7 min on 16 vCPUs (AMD EPYC)."]}}